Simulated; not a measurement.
{"formula": "C8H11BF4N6O2", "space_group": "P-1", "property": "refractive index and optical absorption", "method": {"name": "r²SCAN+rVV10 by independent particles, moved to HSE06's gap, without excitons, local fields, phonons or spin–orbit coupling", "program": "dft", "known_error": "In our tests on three crystals of molecules or rare-gas atoms the refractive index was 6 to 9% too high, partly because their relaxed cells are denser than the measured ones."}, "notes": ["Local fields, which are strong in a molecule or a molecular ion, would lower the index most along its bonds, and can halve the birefringence, though they hardly changed a carbonate's.", "The onsets rest on HSE06's gap, which is too narrow in such crystals, and leave out excitons, which lower a real edge and so take back much of that error, or reverse it. In our two tests, that gap lay 0.3 and 0.4 eV above the measured edge of absorption.", "Coordinates of k are in the reciprocal axes of the conventional cell.", "The remaining notes are on the crystal's structure and ground state.", "In a crystal of molecules, the gap in r²SCAN+rVV10 was typically 35 to 45% narrower than by G₀W₀ in our tests."], "structure": {"cell": {"a": 8.022, "b": 8.483, "c": 9.309, "alpha": 112.43, "beta": 87.4, "gamma": 103.54}, "sites": [["C", "2i", 0.0733, 0.1007, 0.3179], ["C", "2i", 0.0882, 0.8032, 0.8315], ["C", "2i", 0.1095, 0.4046, 0.3737], ["C", "2i", 0.1542, 0.2776, 0.4075], ["C", "2i", 0.1892, 0.4079, 0.9357], ["C", "2i", 0.3478, 0.3163, 0.0791], ["C", "2i", 0.3713, 0.6211, 0.1521], ["C", "2i", 0.418, 0.4925, 0.1816], ["H", "2i", 0.0406, 0.5369, 0.769], ["H", "2i", 0.0391, 0.8397, 0.2761], ["H", "2i", 0.1148, 0.0615, 0.8591], ["H", "2i", 0.1662, 0.5425, 0.4352], ["H", "2i", 0.1992, 0.9862, 0.4184], ["H", "2i", 0.2509, 0.3086, 0.4971], ["H", "2i", 0.2303, 0.6759, 0.0033], ["H", "2i", 0.3403, 0.0585, 0.0283], ["H", "2i", 0.4199, 0.7595, 0.2204], ["H", "2i", 0.4803, 0.2103, 0.184], ["H", "2i", 0.5056, 0.5219, 0.2781], ["B", "2i", 0.414, 0.828, 0.5833], ["O", "2i", 0.0864, 0.3787, 0.8255], ["O", "2i", 0.1904, 0.8387, 0.9408], ["N", "2i", 0.0096, 0.6347, 0.7412], ["N", "2i", 0.0453, 0.9313, 0.796], ["N", "2i", 0.107, 0.9659, 0.3381], ["N", "2i", 0.2311, 0.2773, 0.9634], ["N", "2i", 0.2608, 0.5791, 0.0303], ["N", "2i", 0.3968, 0.1851, 0.0956], ["F", "2i", 0.2606, 0.8182, 0.5094], ["F", "2i", 0.3941, 0.673, 0.6134], ["F", "2i", 0.4449, 0.9711, 0.7255], ["F", "2i", 0.4491, 0.1606, 0.5129]], "relaxed_in": "r²SCAN+rVV10", "starting_structure": "a measured one from the Crystallography Open Database"}, "values": {"refractive_index_at_long_wavelengths": 1.7, "electronic_permittivity": 2.89, "refractive_index_at_589_nm": 1.74, "refractive_index_at_589_nm_by_polarisation": {"at 43° from a": 1.46, "at 63° from b": 1.76, "at 27° from b": 1.97}, "birefringence_at_long_wavelengths": 0.453, "birefringence_at_589_nm": 0.511, "abbe_number": 23, "onset_of_direct_absorption_at_1_per_μm_eV": 4.1, "onset_above_band_gap_eV": 0.03, "onset_of_direct_absorption_at_10_per_μm_eV": 4.52, "direct_absorption_at_589_nm_per_μm": 0, "efficiency_of_an_ideal_solar_cell_0.5_μm_thick_by_direct_absorption_percent": 0.0}, "ground_state": {"method": "r²SCAN+rVV10", "program": "dft", "energy_above_hull_meV_per_atom": 88, "magnetic_order": "none"}, "notes_on_the_results": {"notes": ["Every transition is moved up by 0.83 eV, which makes the least direct gap 4.09 eV, as in HSE06. The band gap in HSE06 is 4.07 eV, and without phonons nothing is absorbed between the two.", "The transition across r²SCAN+rVV10's least direct gap, at the zone-boundary point k = (0, 0.5, 0), is forbidden or nearly so: its Kane energy 2|p|²/m is under 0.01 eV. The first transition at that point whose mean Kane energy is 1 eV or more lies 0.46 eV higher.", "Some polarisation reaches 1 per μm at 4.09 eV, and at 4.98 eV all of them do, a spread of 0.89 eV. The first polarisation lies at 36° from b and the last at 51° from a, 78° apart.", "Up to 11 eV, the mean ε₂, smoothed by 0.1 eV, has 6 peaks, of which the lowest in energy and the most prominent are 2.1 at 4.7 eV, 2.7 at 5.1 eV, 2.8 at 6.1 eV and 2.5 at 7.1 eV.", "The remaining notes are on the crystal's structure and ground state.", "Its volume ends 8% smaller than in the measured structure from which it began. The calculation leaves out thermal and zero-point expansion."]}, "run_times": {"this_property": ["HSE06 single point with band energies (64 atoms, 12 k-points, bands at 6 k-points): 33 s on 16 vCPUs (AMD EPYC).", "r²SCAN+rVV10 single point with independent-particle optics (64 atoms, 36 k-points, 261 bands, k·p interpolation between the k-points): 51 s on 16 vCPUs (Intel Xeon).", "r²SCAN+rVV10 single point with independent-particle optics (64 atoms, 36 k-points, 1 k-point for the optics, 87 empty bands): 33 s on 16 vCPUs (AMD EPYC).", "Together these used 31 vCPU-minutes."]}}